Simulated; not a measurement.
{"formula": "Li2W2O7", "space_group": "P-1", "property": "lattice thermal conductivity", "of": {"temperature_K": 300}, "method": {"name": "the phonons' Boltzmann equation with three-phonon, four-phonon and isotope scattering, and wave-like tunnelling between branches, on forces from r²SCAN", "program": "The DFT code, phono3py 4.13 and FourPhonon 1.3, with our own scripts for the force constants", "known_error": "In our test of r²SCAN near 300 K on 44 crystals that are bonded in three dimensions, it lay typically 13% above single crystals' measured values and 50% above polycrystals', and one in ten was off by a factor of 2."}, "notes": ["The conductivity is a mean over directions, for the perfect lattice as it is at 0 K, whether or not that survives to this temperature.", "The force constants were fitted to the forces in 142 randomly displaced supercells, with Born charges found by perturbation theory with r²SCAN.", "The strongest bonds set the cubic forces' share, which says little of a loosely held atom.", "The carriers' medians are weighted by the heat that each mode carries, and that of the free path needn't be the product of the other two. These medians follow whichever modes still carry the heat, so more scattering can raise them.", "The carriers' speed along a direction is only its part that way, and the figures that name no direction are of the mean.", "Branches are counted from the lowest at each wavevector.", "The phonons' mesh has 315 wavevectors, and a listed mode's share of the heat is that of all its equivalent wavevectors together. The modes nearest Γ also stand for the longer waves that the mesh misses, so their shares, and those of the lowest frequencies, depend on the mesh.", "Tunnelling between branches is in the conductivity, and is left out of the shares of the heat and of the medians.", "An element's sites are numbered in the order in which the structure lists them.", "Wavevectors q are in the reciprocal axes of the conventional cell.", "The values leave out spin–orbit coupling.", "The remaining notes are on the crystal's structure and ground state.", "In a wide-gap oxide of Ti, V, Nb, Ta, Mo or W, the gap in r²SCAN is typically 0 to 15% below the measured edge of absorption, by our tests."], "structure": {"cell": {"a": 5.06, "b": 7.05, "c": 8.33, "alpha": 69.66, "beta": 77.45, "gamma": 84.83}, "sites": [["Li", "2i", 0.1409, 0.5024, 0.2667], ["Li", "2i", 0.3094, 0.2393, 0.9046], ["W", "2i", 0.1873, 0.9508, 0.3354], ["W", "2i", 0.3017, 0.7465, 0.822], ["O", "2i", 0.0497, 0.1065, 0.1323], ["O", "2i", 0.0798, 0.7119, 0.3679], ["O", "2i", 0.1789, 0.5216, 0.8201], ["O", "2i", 0.1801, 0.9144, 0.5749], ["O", "2i", 0.353, 0.2523, 0.2999], ["O", "2i", 0.3554, 0.6868, 0.0362], ["O", "2i", 0.4608, 0.0622, 0.766]], "relaxed_in": "r²SCAN", "starting_structure": "a measured one from the Crystallography Open Database"}, "values": {"conductivity_W_per_m_K": 4.4, "conductivity_by_axis_W_per_m_K": {"a": 6.1, "b": 3.0, "c": 4.2}, "isotopically_pure_conductivity_W_per_m_K": 4.4, "conductivity_in_100_nm_grains_W_per_m_K": 2.8, "conductivity_by_axis_within_one_100_nm_grain_W_per_m_K": {"a": 4.0, "b": 1.9, "c": 2.6}, "frequency_below_which_heat_is_carried_in_100_nm_grains_cm-1": {"50%": 48, "90%": 211}, "percent_of_heat_by_the_lowest_three_branches_in_100_nm_grains": 75, "lattice_thermal_diffusivity_mm2_per_s": 1.8, "isochoric_heat_capacity_MJ_per_m3_K": 2.42, "heat_carriers": {"median_free_path_nm": 53, "median_speed_km_per_s": 2.3, "median_lifetime_ps": 21, "percent_of_heat_capacity_that_carries_half_the_heat": 0.61}, "heat_carriers_along_the_best_direction": {"median_speed_km_per_s": 1.9, "median_lifetime_ps": 19, "percent_of_heat_capacity_that_carries_half_the_heat": 0.5}, "heat_carriers_along_the_worst_direction": {"median_speed_km_per_s": 1.6, "median_lifetime_ps": 27, "percent_of_heat_capacity_that_carries_half_the_heat": 0.25}, "frequency_below_which_heat_is_carried_cm-1": {"50%": 41, "90%": 95}, "percent_of_heat_by_frequency_cm-1": {"0 to 25": 22, "25 to 50": 47, "50 to 75": 18, "75 to 100": 4, "100 to 125": 1, "125 to 150": 0, "150 to 175": 1, "175 to 200": 1, "200 to 225": 1, "225 to 250": 1, "over 250": 5}, "percent_of_heat_by_branch": {"1": 30, "2": 33, "3": 21, "4": 2, "5": 2, "6": 1, "7 to 66": 10}, "modes_that_carry_the_most_heat": [{"branch": 3, "at": "q = (1/9, 0, 0)", "equivalent_wavevectors": 2, "frequency_cm-1": 34, "speed_km_per_s": 4.4, "lifetime_ps": 43, "percent_of_heat": 3.5}, {"branch": 2, "at": "q = (0, 0, 1/5)", "equivalent_wavevectors": 2, "frequency_cm-1": 22, "speed_km_per_s": 3.0, "lifetime_ps": 72, "percent_of_heat": 3.1}, {"branch": 2, "at": "q = (0, 1/7, 0)", "equivalent_wavevectors": 2, "frequency_cm-1": 18, "speed_km_per_s": 2.6, "lifetime_ps": 92, "percent_of_heat": 2.4}, {"branch": 2, "at": "q = (1/9, 0, 0)", "equivalent_wavevectors": 2, "frequency_cm-1": 20, "speed_km_per_s": 2.7, "lifetime_ps": 76, "percent_of_heat": 2.4}, {"branch": 1, "at": "q = (0, 0, 1/5)", "equivalent_wavevectors": 2, "frequency_cm-1": 21, "speed_km_per_s": 2.5, "lifetime_ps": 75, "percent_of_heat": 2.2}, {"branch": 1, "at": "q = (0, 1/7, 0)", "equivalent_wavevectors": 2, "frequency_cm-1": 15, "speed_km_per_s": 2.0, "lifetime_ps": 130, "percent_of_heat": 2.0}, {"branch": 3, "at": "q = (1/9, 0, 1/5)", "equivalent_wavevectors": 2, "frequency_cm-1": 45, "speed_km_per_s": 4.3, "lifetime_ps": 25, "percent_of_heat": 1.9}, {"branch": 1, "at": "q = (1/9, 0, 0)", "equivalent_wavevectors": 2, "frequency_cm-1": 14, "speed_km_per_s": 2.3, "lifetime_ps": 81, "percent_of_heat": 1.9}], "heat_capacity_weighted_anharmonic_linewidth_percent_of_frequency": 2.5, "cubic_forces_at_classical_thermal_displacements_percent_of_harmonic": 15, "four_phonon_percent_of_heat_carrying_phonons_scattering": 7, "tunnelling_percent_of_conductivity": 9}, "ground_state": {"method": "r²SCAN", "program": "dft", "energy_above_hull_meV_per_atom": 0, "magnetic_order": "none"}, "notes_on_the_results": {"notes": ["The conductivity would be 8% higher without four-phonon scattering, and unchanged in the relaxation-time approximation.", "Our own correction for the longest sound waves, which phono3py's mesh samples poorly, gives 16% of the conductivity.", "The grains' walls are taken to scatter every phonon. The conductivity in grains includes 0.38 W/(m K) of tunnelling, which was calculated again with the walls' scattering added to the modes' widths. The values by axis within one grain include tunnelling.", "Tunnelling isn't calculated again for the mean values without four-phonon scattering and with one isotope of each element, but is held at 0.38 W/(m K).", "By the fitted force constants, the lowest optical mode at Γ is 70 cm⁻¹, with 75% of its kinetic energy on W (51% on W2 and 24% on W1) and 24% on O; and the lowest mode of the waves that double the cell, at q = (0, 1/2, 1/2), is 28 cm⁻¹, with 76% of its kinetic energy on W (39% on W1 and 37% on W2) and 22% on O. Under 40 cm⁻¹ the fit can be off by tens of cm⁻¹, and can hide a weak instability. A mode can be low because its atoms are heavy, so these shares needn't show which atom is held most loosely.", "A separate calculation of its harmonic spectrum, by frozen waves, found no imaginary mode at its own wavevectors."]}, "run_times": {"this_property": ["Drawing of randomly displaced supercells: 4 s on 4 vCPUs (AMD EPYC).", "r²SCAN single point, 132 runs: from 6 s (88 atoms, 4 k-points) to 24 s (110 atoms, 2×2×2 k-mesh) on 16 vCPUs (AMD EPYC), summing to 25 min.", "r²SCAN single point, 14 runs: from 14 s to 22 s (both of those: 66 atoms, 4 k-points) on 4 vCPUs (AMD EPYC), summing to 4.2 min.", "r²SCAN DFPT permittivity and Born charges with their ground state (22 atoms, 45 k-points, further k-points of its own for the field's response): 42 s on 4 vCPUs (Intel Xeon 6975P-C).", "phono3py and FourPhonon, phonon Boltzmann transport with three-phonon scattering and randomly sampled four-phonon processes, after a fit of force constants to given forces (22 atoms, 315 three-phonon q-points): 18 min on 16 vCPUs (AMD EPYC).", "Together these used 12 vCPU-hours."]}}